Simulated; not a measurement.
{"material": "amorphous SiO₂/largely crystalline HfO₂ with an oxide layer of 50% Ta and 50% Y", "family": "dipole layers between amorphous silica and largely crystalline hafnia", "design": {"dopant": "Y", "codopant": "Ta", "share": 50}, "added_cations_1e14_per_cm2": {"Ta": 3.63, "Y": 3.63}, "method": "Learned potentials made this structure. NEP89 quenched the two films, and PET-MAD relaxed them, and then, with every mass set to 25 u, melted the middle of the stack at 5000 K, held it at 3200 K for 4.5 ps, cooled it to 1400 K in 9 ps and then to 100 K, and relaxed it. r²SCAN at 500 eV (PAW, Γ point, dipole correction) then relaxed it for up to 12 steps, towards 0.12 eV/Å. Atoms tagged 0 stayed where the potentials put them, and those tagged 2 moved as one body. The undoped stacks' and crystalline oxides' values were calculated beforehand in the DFT code, with the same PAW files. A threshold shift is the vacuum step of a blank, which is the same stack with a layer of HfO₂, less this stack's.", "check_against_measurements": "This method missed its check: for six elements, differences between mean shifts were 0.32 V off, where 0.25 was allowed and predicting no change gives 0.44. That supports a large change's direction, and not its size. The other quantities are unchecked. Measured with Y alone, in other stacks: −0.14 V for 0.1 nm of its oxide, and −0.22 V for 0.7 nm (Zheng et al., IEEE Transactions on Electron Devices, 2022).", "limits": "There is no silicon channel, gate metal or fixed charge, and the layer was put at the interface by hand. The potentials have no explicit long-range electrostatics. PET-MAD's energies favour large dipoles more than r²SCAN's do, so it probably exaggerates differences between layers. The slab's free faces can set its gap. The melt's height is fixed by an assumed volume for each oxide, which the added thickness mostly repeats.", "note": "This is one small glass. Its step scatters from glass to glass by 0.6 to 1.2 V, depending on the layer, so only the mean of many is a prediction. A state's shares are as the DFT code divides it among the atoms, and another division would give other shares.", "zero_of_the_shifts": "The blank only adds HfO₂ to HfO₂, which should shift nothing, yet its vacuum step lies 0.26 ± 0.05 V from that of the stack with no layer, for an unknown cause. So the zero of these shifts is unsure by about that much, and those from the blank were mostly more negative than the measured ones. This layer's mean shift is negative from the blank and positive from the stack with no layer, so the calculation doesn't show which way it moves a threshold.", "threshold_shift_of_all_cells_V": {"mean": -0.255, "standard_error": 0.076, "cells": 125, "mean_from_the_stack_with_no_layer": 0.014}, "r2SCAN": {"vacuum_step_hafnia_less_silica_eV": 0.664, "slab_gap_eV": 3.605, "highest_filled_state_shares": {"O": 0.95, "Si": 0.0, "Hf": 0.05, "Ta": 0.0, "Y": 0.0}, "lowest_empty_state_shares": {"O": 0.69, "Si": 0.3, "Hf": 0.0, "Ta": 0.0, "Y": 0.01}, "threshold_shift_V": -2.286, "largest_force_left_eV_per_angstrom": 0.103, "dopants": {"Ta": {"effective_coordination_number": 4.44, "oxygen_bond_angstrom": 1.904, "share_of_its_oxygens_on_Si": 0.05, "share_of_its_oxygens_on_Hf": 0.5}, "Y": {"effective_coordination_number": 4.77, "oxygen_bond_angstrom": 2.219, "share_of_its_oxygens_on_Si": 0.16, "share_of_its_oxygens_on_Hf": 0.37}}, "Si_O_Si_bridges": 46, "oxygens_on_one_Si": 3, "O_O_bonds": 0}, "structure_from_the_learned_potentials": {"cell_angstrom": [10.5, 10.5, 29.0], "elements": "O Si O Si O O O Si Si Si Si O O O O O O O Si O O O O O O O O Si Si O O O Si Si Si Si O O O O O Si O Si Si O O Si O O O Si Si Si O O Si O O O O O O O O O O Si Si O O Si O O O O Hf O Hf O Hf O O O O O O O Hf O O O O Hf O Hf Hf Hf Hf Hf O O O O O O O O Hf Hf O O O O O O O O Hf Hf O O Hf O Hf O O Hf O Hf O Hf O O Hf O Hf O Hf Hf O Hf O O O O Ta O O O O O Ta Y O O O O O O O O Y Ta Ta Y Y O", "tags": "111000110111011110001100110111010010110011110001111000000001000001000001122112111111121221121221221122221211112111222112122222222112112122121122111111111111111111111111", "positions_angstrom": [[4.727, 1.929, 12.856], [3.41, 2.184, 12.037], [6.18, 2.837, 9.068], [8.991, 2.382, 6.174], [5.299, 9.043, 7.073], [9.316, 6.219, 5.088], [2.214, 1.147, 12.542], [8.756, 1.056, 11.408], [4.609, 7.704, 7.656], [2.059, 4.844, 11.162], [7.386, 3.653, 12.465], [1.764, 0.068, 10.171], [9.418, 9.768, 7.436], [10.334, 1.381, 11.558], [7.004, 5.407, 9.44], [2.778, 6.301, 10.977], [4.494, 4.991, 9.548], [3.86, 3.095, 7.961], [1.38, 1.75, 6.533], [6.755, 5.609, 5.08], [2.829, 3.772, 12.078], [4.511, 7.587, 9.29], [10.026, 8.776, 5.087], [5.055, 3.831, 5.822], [6.179, 3.914, 11.393], [8.325, 1.439, 9.908], [8.08, 2.36, 7.528], [4.325, 6.583, 10.562], [9.62, 5.708, 11.348], [9.436, 7.263, 11.818], [10.437, 7.407, 7.286], [7.872, 2.059, 12.347], [5.292, 5.45, 5.754], [2.692, 6.386, 6.105], [2.73, 0.997, 9.271], [8.342, 5.941, 8.714], [5.239, 6.639, 11.817], [9.569, 5.595, 9.722], [0.071, 2.704, 6.446], [8.96, 0.892, 5.47], [1.973, 4.317, 9.603], [1.128, 0.382, 11.634], [0.607, 5.186, 11.86], [9.774, 8.797, 11.351], [9.948, 10.167, 5.937], [8.339, 5.241, 7.273], [8.464, 3.611, 5.255], [7.298, 1.699, 8.73], [8.588, 9.924, 11.59], [0.56, 9.433, 12.127], [1.599, 6.248, 16.474], [4.161, 2.634, 6.439], [5.199, 0.071, 7.588], [8.218, 5.172, 5.654], [0.951, 0.298, 5.935], [2.693, 2.35, 5.768], [10.4, 7.28, 5.655], [2.547, 5.174, 7.198], [3.906, 0.121, 8.566], [10.168, 8.706, 9.759], [8.208, 7.57, 8.555], [5.4, 6.366, 7.121], [3.919, 6.022, 5.071], [6.625, 0.3, 8.296], [1.715, 1.569, 8.096], [3.443, 1.977, 10.372], [4.995, 1.237, 6.462], [9.597, 8.398, 8.285], [3.162, 4.442, 8.526], [3.12, 7.67, 6.999], [1.366, 6.71, 5.253], [6.021, 4.22, 9.852], [2.86, 9.67, 20.039], [1.792, 9.714, 23.925], [1.793, 6.217, 23.929], [1.382, 7.536, 14.281], [4.054, 4.415, 19.768], [1.79, 2.714, 23.925], [6.59, 9.826, 18.534], [0.141, 7.993, 18.351], [3.928, 1.01, 19.804], [0.055, 6.291, 20.283], [6.76, 6.575, 16.285], [5.342, 6.24, 20.244], [8.613, 1.774, 15.072], [4.197, 4.467, 21.916], [8.041, 9.712, 20.045], [9.446, 4.472, 21.914], [2.943, 7.965, 23.501], [2.523, 0.986, 18.286], [0.104, 9.695, 20.275], [9.45, 7.964, 21.916], [7.909, 8.143, 18.045], [2.939, 0.965, 23.498], [6.718, 0.967, 22.112], [9.272, 4.474, 19.765], [0.357, 9.715, 22.396], [5.608, 6.216, 22.4], [4.034, 7.945, 19.775], [9.196, 7.997, 19.767], [9.443, 0.971, 21.913], [1.472, 4.467, 22.111], [9.483, 9.719, 23.864], [9.481, 2.719, 23.865], [8.081, 6.187, 19.721], [9.485, 6.216, 23.871], [2.854, 6.12, 19.789], [7.907, 0.973, 18.198], [1.462, 9.691, 18.585], [6.652, 2.69, 18.521], [6.722, 4.468, 22.11], [3.996, 7.95, 15.171], [4.25, 2.198, 15.693], [5.339, 9.719, 20.243], [4.193, 0.966, 21.915], [7.044, 6.216, 23.928], [4.234, 9.717, 23.873], [0.086, 2.613, 20.195], [1.313, 6.328, 18.531], [8.189, 0.967, 23.497], [4.294, 5.112, 15.229], [4.234, 6.214, 23.869], [8.193, 7.966, 23.5], [1.477, 7.966, 22.109], [2.939, 4.464, 23.499], [7.041, 2.718, 23.926], [6.724, 7.965, 22.111], [5.604, 2.718, 22.399], [7.043, 9.715, 23.926], [9.176, 0.929, 19.815], [5.355, 1.034, 18.377], [5.605, 9.715, 22.4], [8.075, 2.756, 20.024], [0.036, 0.705, 18.276], [0.354, 2.717, 22.396], [9.261, 9.0, 15.641], [8.191, 4.467, 23.499], [1.468, 0.966, 22.109], [1.282, 2.619, 18.533], [0.356, 6.217, 22.4], [5.332, 2.744, 20.256], [6.589, 6.311, 18.319], [4.199, 7.972, 21.918], [4.231, 2.716, 23.868], [6.552, 9.865, 16.395], [9.263, 4.841, 15.138], [7.534, 8.374, 15.857], [6.804, 3.873, 13.915], [5.524, 4.518, 18.341], [1.487, 9.682, 16.365], [2.787, 2.79, 20.037], [5.41, 7.99, 18.335], [2.289, 7.999, 15.809], [5.478, 6.566, 14.166], [8.584, 4.701, 12.044], [6.947, 8.137, 14.131], [10.355, 2.676, 16.815], [2.853, 3.962, 17.822], [2.69, 8.019, 18.048], [0.379, 4.544, 18.515], [1.808, 3.705, 14.929], [6.809, 2.887, 16.481], [0.692, 5.489, 14.566], [8.712, 3.385, 16.141], [3.343, 3.753, 15.949], [6.119, 1.842, 14.669], [10.062, 0.436, 16.096], [8.235, 4.242, 17.95]]}, "structure_after_r2SCAN": {"cell_angstrom": [10.5, 10.5, 29.0], "elements": "O Si O Si O O O Si Si Si Si O O O O O O O Si O O O O O O O O Si Si O O O Si Si Si Si O O O O O Si O Si Si O O Si O O O Si Si Si O O Si O O O O O O O O O O Si Si O O Si O O O O Hf O Hf O Hf O O O O O O O Hf O O O O Hf O Hf Hf Hf Hf Hf O O O O O O O O Hf Hf O O O O O O O O Hf Hf O O Hf O Hf O O Hf O Hf O Hf O O Hf O Hf O Hf Hf O Hf O O O O Ta O O O O O Ta Y O O O O O O O O Y Ta Ta Y Y O", "tags": "111000110111011110001100110111010010110011110001111000000001000001000001122112111111121221121221221122221211112111222112122222222112112122121122111111111111111111111111", "positions_angstrom": [[4.763, 1.88, 12.737], [3.412, 2.154, 11.998], [6.228, 2.816, 9.141], [8.991, 2.382, 6.174], [5.299, 9.043, 7.073], [9.316, 6.219, 5.088], [2.237, 1.101, 12.507], [8.773, 1.007, 11.356], [4.609, 7.704, 7.656], [2.059, 4.817, 11.159], [7.387, 3.603, 12.453], [1.751, 0.04, 10.142], [9.418, 9.768, 7.436], [10.344, 1.336, 11.585], [7.001, 5.398, 9.425], [2.787, 6.272, 10.984], [4.499, 4.984, 9.537], [3.86, 3.095, 7.961], [1.38, 1.75, 6.533], [6.755, 5.609, 5.08], [2.829, 3.732, 12.047], [4.471, 7.588, 9.269], [10.026, 8.776, 5.087], [5.055, 3.831, 5.822], [6.146, 3.964, 11.441], [8.442, 1.34, 9.816], [8.08, 2.36, 7.528], [4.314, 6.58, 10.536], [9.614, 5.665, 11.312], [9.423, 7.219, 11.784], [10.437, 7.407, 7.286], [7.852, 2.039, 12.184], [5.292, 5.45, 5.754], [2.692, 6.386, 6.105], [2.719, 0.979, 9.265], [8.342, 5.941, 8.714], [5.275, 6.682, 11.739], [9.583, 5.577, 9.683], [0.071, 2.704, 6.446], [8.96, 0.892, 5.47], [1.968, 4.316, 9.589], [1.14, 0.337, 11.618], [0.601, 5.164, 11.814], [9.784, 8.754, 11.342], [9.948, 10.167, 5.937], [8.339, 5.241, 7.273], [8.464, 3.611, 5.255], [7.329, 1.68, 8.743], [8.601, 9.881, 11.554], [0.577, 9.389, 12.095], [1.409, 6.411, 16.299], [4.161, 2.634, 6.439], [5.199, 0.071, 7.588], [8.218, 5.172, 5.654], [0.951, 0.298, 5.935], [2.693, 2.35, 5.768], [10.4, 7.28, 5.655], [2.547, 5.174, 7.198], [3.906, 0.121, 8.566], [10.191, 8.672, 9.747], [8.208, 7.57, 8.555], [5.4, 6.366, 7.121], [3.919, 6.022, 5.071], [6.625, 0.3, 8.296], [1.715, 1.569, 8.096], [3.421, 1.975, 10.334], [4.995, 1.237, 6.462], [9.597, 8.398, 8.285], [3.162, 4.442, 8.526], [3.12, 7.67, 6.999], [1.366, 6.71, 5.253], [6.031, 4.218, 9.89], [2.528, 9.894, 19.776], [1.45, 9.943, 23.65], [1.452, 6.446, 23.654], [1.13, 7.653, 14.119], [3.717, 4.631, 19.497], [1.449, 2.943, 23.65], [6.266, 10.064, 18.313], [-0.174, 8.215, 18.072], [3.58, 1.238, 19.54], [-0.283, 6.522, 20.01], [6.506, 6.83, 16.026], [5.028, 6.476, 19.952], [8.272, 1.837, 14.918], [3.856, 4.696, 21.641], [7.709, 9.93, 19.806], [9.105, 4.701, 21.64], [2.601, 8.194, 23.226], [2.189, 1.21, 18.018], [-0.229, 9.931, 19.985], [9.109, 8.193, 21.641], [7.604, 8.421, 17.768], [2.598, 1.194, 23.223], [6.376, 1.196, 21.837], [8.955, 4.698, 19.484], [0.015, 9.944, 22.121], [5.266, 6.445, 22.125], [3.727, 8.173, 19.51], [8.88, 8.236, 19.499], [9.102, 1.2, 21.638], [1.13, 4.696, 21.836], [9.142, 9.948, 23.589], [9.14, 2.948, 23.59], [7.767, 6.419, 19.42], [9.143, 6.445, 23.596], [2.539, 6.341, 19.543], [7.552, 1.207, 18.005], [1.14, 9.92, 18.326], [6.328, 2.915, 18.314], [6.38, 4.697, 21.835], [3.754, 8.164, 14.976], [3.917, 2.251, 15.443], [5.004, 9.939, 19.973], [3.852, 1.195, 21.64], [6.703, 6.445, 23.654], [3.893, 9.946, 23.598], [-0.244, 2.835, 19.901], [0.995, 6.563, 18.318], [7.847, 1.196, 23.222], [4.137, 5.196, 14.925], [3.893, 6.443, 23.594], [7.852, 8.194, 23.225], [1.135, 8.195, 21.834], [2.598, 4.693, 23.224], [6.699, 2.947, 23.652], [6.383, 8.194, 21.836], [5.262, 2.946, 22.124], [6.701, 9.944, 23.651], [8.861, 1.157, 19.552], [5.016, 1.25, 18.127], [5.263, 9.944, 22.125], [7.757, 3.011, 19.789], [-0.288, 0.938, 17.98], [0.013, 2.946, 22.121], [8.999, 9.314, 15.384], [7.85, 4.696, 23.224], [1.127, 1.195, 21.834], [0.959, 2.857, 18.256], [0.015, 6.446, 22.125], [4.988, 2.977, 19.98], [6.266, 6.528, 18.063], [3.858, 8.201, 21.643], [3.889, 2.945, 23.593], [6.26, 10.165, 16.109], [8.973, 5.11, 14.964], [7.3, 8.662, 15.65], [6.908, 3.787, 13.938], [5.2, 4.755, 18.06], [1.246, 9.879, 16.097], [2.434, 3.019, 19.78], [5.1, 8.224, 18.052], [2.046, 8.187, 15.626], [5.256, 6.82, 14.067], [8.588, 4.636, 11.972], [6.708, 8.428, 13.925], [9.967, 2.946, 16.508], [2.599, 4.121, 17.555], [2.38, 8.242, 17.809], [0.084, 4.772, 18.25], [1.6, 3.837, 14.735], [6.423, 3.032, 16.286], [0.444, 5.628, 14.494], [8.28, 3.595, 15.816], [3.159, 3.875, 15.71], [5.877, 1.646, 14.706], [9.9, 0.736, 15.794], [7.902, 4.447, 17.658]]}, "run_times": ["melt and quench of 2 cells with the learned potential PET-MAD, 64 runs (168 atoms): 2,266 to 6,217 s each on 4 vCPUs (AMD EPYC, Intel Xeon).", "r²SCAN relaxation, 128 runs (168 atoms): 132 to 744 s each on 16 vCPUs (AMD EPYC, Intel Xeon).", "HSE06 single point, 4 runs (168 atoms): 416 to 631 s each on 16 vCPUs (AMD EPYC)."]}